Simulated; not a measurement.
{"material": "amorphous Hf₈₃Lu₁₂Al₅ oxynitride with 50% N", "nominal_atomic_percent": {"Al": 1.97, "Hf": 32.78, "Lu": 4.74, "N": 30.25, "O": 30.25}, "how_its_cells_were_made": "The learned potential PET-MAD-S 1.6 cooled 6 melts of about 102 atoms (starting temperature 4400 to 4500 K) at 97 to 99 K/ps, with its pressure corrected to DFT's, to 45% of their starting temperature, and then to 300 K in a few ps. VASP, in r²SCAN+rVV10 without spin, then relaxed each glass's atoms and volume at 0 K. Springs kept the hot anions from pairing. So fast a quench leaves more disorder than a real glass has, and the composition may really crystallise or unmix.", "cell": "Number 5 of 6. One cell's values scatter about the glass's.", "atoms_in_the_cell": {"Al": 2, "Hf": 34, "Lu": 5, "N": 31, "O": 32}, "structure": {"method": "A learned potential's quench, last relaxed in r²SCAN+rVV10 by our DFT code.", "cubic_cell_side_angstrom": 11.101, "positions_angstrom": {"Al": [[5.13, 1.96, 9.49], [8.87, 4.96, 5.61]], "Hf": [[5.2, 4.95, 0.11], [7.87, 10.65, 5.35], [3.04, 10.76, 3.28], [5.53, 1.62, 3.45], [2.79, 7.4, 4.51], [11.08, 7.31, 1.57], [9.71, 1.87, 7.42], [10.76, 9.78, 9.08], [7.17, 5.82, 7.94], [1.69, 5.12, 10.35], [1.29, 10.39, 6.47], [3.35, 4.18, 3.77], [0.32, 5.44, 4.03], [5.48, 7.87, 9.91], [6.88, 2.93, 6.61], [5.68, 10.58, 0.8], [8.61, 1.11, 2.53], [1.82, 7.58, 7.76], [10.76, 9.34, 3.89], [8.69, 5.73, 10.56], [1.62, 1.88, 9.14], [0.36, 1.6, 3.86], [10.49, 5.09, 8.27], [7.81, 2.07, 10.92], [0.2, 11.1, 1.0], [1.18, 3.64, 6.21], [3.96, 1.57, 6.4], [2.98, 8.28, 0.93], [3.24, 10.47, 9.35], [4.92, 8.55, 6.79], [3.04, 2.08, 0.9], [8.39, 9.12, 0.9], [3.73, 5.03, 7.9], [9.06, 8.07, 7.01]], "Lu": [[7.03, 10.92, 8.39], [8.08, 4.29, 2.69], [5.99, 5.54, 4.98], [10.67, 3.48, 0.88], [5.44, 7.5, 2.64]], "N": [[7.88, 6.47, 6.06], [11.09, 1.95, 5.82], [0.8, 7.43, 3.62], [10.24, 11.08, 2.86], [1.5, 3.06, 10.87], [8.03, 1.12, 6.56], [6.61, 6.0, 10.08], [1.7, 1.04, 2.07], [9.09, 6.52, 8.6], [0.01, 8.45, 7.44], [2.6, 0.42, 7.54], [8.51, 3.98, 0.5], [7.15, 0.44, 3.75], [2.73, 8.7, 6.25], [4.49, 0.71, 1.91], [1.26, 10.69, 4.49], [3.74, 4.65, 9.85], [9.47, 9.36, 5.38], [8.59, 3.87, 7.42], [5.62, 4.7, 7.1], [3.5, 1.36, 10.06], [1.51, 5.57, 8.3], [1.4, 3.47, 4.04], [2.28, 5.54, 5.42], [4.23, 0.43, 4.71], [4.15, 9.52, 10.97], [5.51, 1.67, 7.7], [4.78, 3.17, 4.81], [3.5, 8.76, 2.85], [10.68, 4.96, 10.26], [4.56, 6.91, 0.6]], "O": [[7.54, 3.87, 4.88], [2.82, 3.14, 7.34], [9.45, 5.41, 3.96], [0.21, 3.08, 8.18], [9.83, 2.71, 3.02], [7.0, 2.46, 2.09], [1.58, 6.86, 0.31], [6.62, 9.12, 1.96], [10.98, 0.23, 7.88], [1.03, 9.2, 1.39], [6.95, 9.08, 10.48], [6.49, 9.8, 6.42], [5.06, 7.55, 5.05], [3.91, 7.14, 8.22], [9.25, 7.24, 0.52], [3.92, 3.68, 1.79], [10.0, 9.81, 10.95], [1.79, 8.99, 9.25], [6.56, 5.71, 2.83], [1.06, 0.18, 10.16], [10.69, 4.98, 6.06], [0.14, 5.31, 2.0], [8.81, 9.59, 8.34], [9.6, 8.51, 2.45], [9.85, 1.5, 0.61], [7.79, 0.09, 0.92], [6.36, 7.68, 7.98], [4.9, 9.76, 8.49], [6.16, 0.66, 10.25], [8.56, 1.43, 9.21], [6.05, 3.15, 10.43], [3.95, 6.02, 3.41]]}}, "density": {"method": "The volume that VASP's r²SCAN+rVV10 gave after the learned potential's quench.", "known_error": "It was 4% from the measured density (root mean square) in 45 oxide glasses and dense films.", "g_per_cm3": 9.64}, "thermal_conductivity": {"method": "Calculated by the harmonic theory of Allen and Feldman, in r²SCAN+rVV10 without spin, by our plane-wave PAW DFT code. That relaxed the cell's atoms again at its volume, to 0.003 eV/Å, and found its force constants by perturbation theory, at 500 eV and Γ. They were interpolated to 4×4×4 wavevectors, with the long-ranged forces of the Born charges. A mode's diffusivity sums its couplings to the others by the heat flux, and we gave that sum's delta function a Gaussian's standard deviation of 1.1 meV, which is four spacings of the lower half of the modes. The modes have Bose–Einstein statistics, and the structure is frozen at every temperature. Anharmonicity, the long free paths of sound waves, any electrons' heat and a film's interfaces are left out.", "known_error": "It usually reads low, and it failed its check on films. For about 55 bulk oxide glasses at room temperature, it gave a median 0.8 of the measured value, and 0.65 to 1.1 for eight in ten. About a quarter of those were measured as diffusivities, which we multiplied by our own heat capacities. For 19 oxide and nitride films the median was 0.8 too, but that range was 0.5 to 1.6, and it predicted the changes between one laboratory's films no better than assuming none. In–Zn and In–Ga–Zn oxides read 0.45 to 0.75, and no oxide of Hf or Zr could be checked. Other temperatures are nearly unchecked, and the cold values can be much lower still, as Si₃N₄'s was at 100 K.", "at_300_k_w_per_m_k": 0.78, "along_x_y_and_z_at_300_k_w_per_m_k": [0.822, 0.782, 0.737], "by_temperature_w_per_m_k": {"100 K": 0.404, "150 K": 0.54, "200 K": 0.645, "250 K": 0.724, "300 K": 0.78, "400 K": 0.853, "500 K": 0.893, "600 K": 0.918}}, "dielectric_response": {"method": "Perturbation theory in r²SCAN+rVV10 by our DFT code, on a shifted 2×2×2 mesh, with the ions' part from the harmonic modes at Γ. One soft mode can dominate that part in a cell.", "known_error": "These weren't themselves checked against measurements. In 356 oxide cells both constants were a median 2% above those of a method in VASP, whose static constant erred by about 25% against measured oxides. That one was 1.6 to 1.8 times too high for five of nine films with much La or Zr, and only 0.4 to 0.6 of the four highest measured constants, those of Nb₂O₅, SrTa₂O₆, LaLuO₃ and a bismuth borate.", "electronic_dielectric_constant": 5.77, "static_dielectric_constant": 23.9, "mean_born_charges_e": {"Al": 2.8, "Hf": 4.8, "Lu": 3.84, "N": -3.29, "O": -2.69}}, "run_times": ["r²SCAN+rVV10 relaxation, perturbation theory with a field and Allen–Feldman sums in our DFT code (104 atoms): 1,191 s on 16 vCPUs (AMD EPYC)."]}